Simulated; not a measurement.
{"series": "Substitutional Mn at the 90° Shockley partial (single period) in diamond-cubic elements", "what_changes": "the host", "about": "These values are gathered from the members' own records, and the series may have further members that aren't given here. A pair of members is compared in the methods that have both. The methods disagree on it if two put it in opposite orders, each by more than any stated margin, and it's otherwise too close to tell if one is within that margin. Signs are counted likewise. A percentage is null where the mean size is within the margin. Agreement between methods doesn't show that they're right.", "quantities": [{"quantity": "the binding energy at the best place found, with the Fermi level at mid-gap unless a note says otherwise, in eV (positive for attraction)", "methods_and_checks": ["Plane-wave PAW DFT, on periodic arrays of dislocations 1 to 4 nm apart. r²SCAN relaxed the structures, and the other methods are single points. This kind of calculation missed its small check against measurements. In Si, r²SCAN binds neutral O 44% and neutral B 90% more strongly than measured, and neutral Au 53% more weakly, though measurements average over sites. A weaker check of sites, mostly against images of nitride alloys, passed with 9 of 10: in eight cases in GaN, AlN and diamond (four from one experiment) r²SCAN puts the solute on the observed side of the core, as its size alone would, and in GaN it picks the dislocation that gathers more Al, but not the one that gathers more Mg. Binding energies in other hosts, and the charge levels, are unchecked."], "members": [{"member": "Si", "r²SCAN": 1.42, "HSE06": 1.53, "dielectric-dependent r²SCAN hybrid": 1.48}, {"member": "Ge", "note": "Its charge is −1 at the core and −2 in the perfect crystal. Its record lists doubts.", "r²SCAN": 1.2, "HSE06": 1.17, "dielectric-dependent r²SCAN hybrid": 1.17}], "agreement": {"margin": 0.03, "all methods": {"on_each_member's_sign": {"agree": 2, "disagree": 0}, "on_each_pair's_order": {"agree": 1, "disagree": 0}}, "HSE06 against r²SCAN": {"on_each_member's_sign": {"agree": 2, "disagree": 0}, "on_each_pair's_order": {"agree": 1, "disagree": 0}, "mean_difference": 0.04, "mean_absolute_difference_as_percent_of_the_mean_size": 5.3, "mean_absolute_difference_in_changes_between_members_as_percent_of_their_mean_size": 63.6}, "dielectric-dependent r²SCAN hybrid against r²SCAN": {"on_each_member's_sign": {"agree": 2, "disagree": 0}, "on_each_pair's_order": {"agree": 1, "disagree": 0}, "mean_difference": 0.015, "mean_absolute_difference_as_percent_of_the_mean_size": 3.4, "mean_absolute_difference_in_changes_between_members_as_percent_of_their_mean_size": 40.9}}}]}